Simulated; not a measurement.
{"material": "amorphous Al₄₂Si₃₃Sr₂₅ oxide", "family": "silicate glasses and oxynitrides", "design": {"base": "Al", "second": "Si", "second_percent": 33, "third": "Sr", "third_percent": 25, "fourth": null, "fourth_percent": 0, "nitrogen": 0}, "nominal_atomic_percent": {"Al": 16.54, "O": 60.63, "Si": 12.99, "Sr": 9.84}, "method": "One cell of this glass, which learned potentials quenched from the melt and DFT then relaxed. One cell's values scatter about the glass's. Springs kept the hot anions from pairing. So fast a quench leaves more disorder than a real glass has, and the composition may really crystallise or unmix. VASP then calculated the cells in r²SCAN+rVV10 at one k-point, without spin. A cell counts as relaxed if no force is over 0.15 eV/Å. A learned potential proposes how the ions follow a strain or a field, and directions in which it slides are pinned. That can leave one cell's modulus a fifth too high. The moduli are Voigt's averages, an upper bound. Neighbours are counted within 1.32 times the cation's usual distance to its three nearest anions, and their means are over the cations. The mean bond length averages each kind of bond's median. The formation energy is from the elements' crystals and molecules, whose runs had their own cutoff and k-meshes, with no correction. The electrons' responses are plain r²SCAN's. The spectrum is of independent electrons on a finer mesh, with the empty bands raised by HSE06's shift. Tauc's line is fitted where α is 30,000 to 200,000 per cm, and no gap is given where it ends well below the cells' lowest transitions. The index is at 633 nm, from ε∞ in a finite field, with that spectrum's dispersion.", "check_against_measurements": {"summary": "Against measurements on dense films and bulk glasses of oxides and oxynitrides, this method's mean error, and its root-mean-square error in a change, were: density 1% low and 5% (45 cases); Young's modulus 18% low and 21% (29 cases); index 1% high and 3% (34 cases); dielectric constant κ 3% low and 37% (76 cases); Tauc gap 13% low and 23% (31 cases, and 1 with no value). Over amorphous materials of all sorts, they were 1% high and 2% for 50 bond lengths, and 1% high and 13% for 53 coordination numbers. No formation energy or thermal conductivity was compared.", "properties": {"density": {"bar": "met", "least_change_taken_as_resolved": "12%"}, "Young's modulus": {"bar": "missed, with an error in a change of 21% (23% among films), against a bar of 11% and 64% for predicting no change", "least_change_taken_as_resolved": "26%"}, "refractive index": {"bar": "missed, with an error in a change of 4.1% among films, against a bar of 3.5% and 19% for predicting no change", "least_change_taken_as_resolved": "7%"}, "dielectric constant κ": {"bar": "missed, with an error in a change of 37% (45% among films), against a bar of 15% and 90% for predicting no change", "least_change_taken_as_resolved": "45%"}, "Tauc gap": {"bar": "missed, with an error in a change of 23%, against a bar of 9% and 39% for predicting no change", "least_change_taken_as_resolved": "26%"}, "mean bond length": {"bar": "missed, with an error in a change of 2.7% among films, against a bar of 2% and 22% for predicting no change", "least_change_taken_as_resolved": "4%"}, "mean coordination number": {"bar": "missed, with an error in a change of 13% (15% among films), against a bar of 10% and 69% for predicting no change", "least_change_taken_as_resolved": "17%"}}}, "atoms_in_the_cell": {"Al": 16, "O": 60, "Si": 13, "Sr": 10}, "density_g_per_cm3": 3.023, "youngs_modulus_gpa": 66.27, "mean_coordination": 4.641, "mean_bond_length_angstrom": 2.017, "formation_energy_ev_per_atom": -3.186, "static_dielectric_constant": 6.791, "refractive_index": 1.58, "tauc_gap_ev": 5.927, "bulk_modulus_gpa": 52.591, "shear_modulus_gpa": 25.687, "electronic_dielectric_constant": 2.461, "hse06_gap_between_levels_at_gamma_ev": 4.97, "failures": [], "structure_from_the_learned_potential": {"cubic_cell_side_angstrom": 11.339, "positions_angstrom": {"Al": [[6.805, 9.467, 0.24], [5.509, 4.554, 1.572], [6.103, 7.393, 6.398], [3.688, 3.555, 3.575], [10.995, 8.829, 6.463], [6.896, 1.995, 7.171], [9.985, 2.936, 0.01], [10.083, 9.45, 1.539], [8.164, 8.827, 3.05], [7.767, 0.277, 9.687], [2.477, 1.389, 3.099], [5.038, 0.181, 1.883], [6.0, 9.727, 4.291], [4.148, 1.087, 5.823], [1.114, 9.789, 9.03], [11.223, 1.431, 4.789]], "O": [[1.083, 9.37, 5.602], [0.697, 0.607, 6.174], [5.898, 1.257, 5.928], [10.705, 4.453, 0.574], [9.56, 0.781, 4.598], [7.397, 9.945, 10.015], [8.651, 2.502, 1.074], [6.359, 5.992, 2.118], [7.739, 10.122, 4.342], [2.571, 3.001, 2.347], [10.281, 7.722, 1.454], [11.08, 10.472, 0.631], [8.7, 7.308, 3.766], [3.268, 0.413, 1.821], [11.004, 9.153, 8.186], [9.883, 9.723, 3.316], [6.252, 7.802, 0.369], [6.947, 1.539, 10.498], [6.645, 3.887, 0.399], [8.168, 2.897, 6.229], [3.81, 6.059, 9.647], [10.737, 3.06, 5.369], [5.288, 5.969, 5.806], [5.881, 3.196, 8.009], [5.351, 8.768, 5.554], [7.867, 7.262, 6.229], [1.785, 4.406, 10.68], [7.796, 0.761, 8.012], [3.673, 1.77, 7.393], [9.484, 0.366, 10.144], [2.201, 10.276, 7.736], [6.027, 7.518, 8.131], [3.638, 4.391, 7.176], [9.597, 3.369, 9.683], [10.465, 7.241, 5.894], [8.28, 9.488, 1.37], [3.178, 10.97, 5.452], [3.548, 1.997, 4.441], [3.8, 3.38, 9.598], [6.2, 1.521, 1.625], [3.131, 4.832, 4.628], [0.013, 5.966, 3.06], [1.332, 8.307, 2.529], [1.021, 6.523, 0.594], [5.332, 3.697, 3.067], [11.273, 1.754, 0.127], [0.655, 0.046, 9.677], [9.701, 9.957, 6.054], [5.361, 10.302, 0.722], [5.356, 11.123, 3.556], [9.143, 5.119, 5.049], [2.109, 8.833, 10.009], [10.093, 4.484, 7.398], [4.105, 4.659, 0.537], [6.415, 8.499, 2.984], [11.104, 5.609, 9.608], [0.844, 1.075, 3.455], [4.146, 7.633, 2.187], [8.545, 5.833, 9.126], [2.747, 6.739, 6.259]], "Si": [[0.466, 5.304, 11.052], [1.796, 10.711, 6.244], [4.242, 3.129, 8.012], [9.456, 3.829, 6.049], [3.769, 5.503, 5.986], [9.308, 10.541, 4.617], [0.392, 7.127, 2.016], [9.78, 4.835, 8.994], [3.378, 4.787, 10.45], [7.102, 2.327, 0.525], [10.922, 0.283, 10.868], [9.032, 6.776, 5.252], [5.69, 7.452, 1.874]], "Sr": [[3.01, 8.34, 4.319], [6.239, 5.411, 9.504], [6.954, 1.895, 3.906], [10.211, 0.691, 7.789], [2.858, 9.179, 0.809], [3.632, 8.056, 8.351], [0.75, 5.351, 5.193], [2.394, 2.096, 0.125], [9.012, 5.497, 2.128], [8.371, 8.2, 8.556]]}}, "structure_relaxed_by_dft": {"cubic_cell_side_angstrom": 11.309, "positions_angstrom": {"Al": [[6.806, 9.458, 0.221], [5.489, 4.538, 1.584], [6.096, 7.361, 6.393], [3.681, 3.544, 3.595], [10.963, 8.733, 6.442], [6.89, 1.983, 7.155], [10.003, 2.91, 11.28], [10.064, 9.428, 1.561], [8.115, 8.82, 3.031], [7.785, 0.31, 9.658], [2.477, 1.356, 3.149], [5.045, 0.183, 1.875], [5.957, 9.692, 4.297], [4.129, 1.053, 5.846], [1.054, 9.698, 8.998], [11.163, 1.362, 4.8]], "O": [[1.034, 9.354, 5.562], [0.631, 0.604, 6.239], [5.882, 1.189, 5.961], [10.655, 4.471, 0.49], [9.502, 0.734, 4.625], [7.434, 9.944, 9.977], [8.655, 2.509, 1.021], [6.307, 5.987, 2.124], [7.691, 10.074, 4.358], [2.519, 2.982, 2.415], [10.238, 7.701, 1.386], [11.066, 10.452, 0.648], [8.657, 7.283, 3.694], [3.279, 0.427, 1.843], [11.007, 8.895, 8.176], [9.837, 9.682, 3.33], [6.248, 7.795, 0.369], [6.896, 1.557, 10.441], [6.635, 3.896, 0.407], [8.116, 2.908, 6.186], [3.835, 6.049, 9.647], [10.687, 3.013, 5.333], [5.28, 5.912, 5.867], [5.866, 3.187, 7.967], [5.31, 8.715, 5.548], [7.849, 7.201, 6.179], [1.79, 4.385, 10.634], [7.892, 0.838, 8.0], [3.648, 1.735, 7.412], [9.45, 0.519, 10.216], [2.161, 10.203, 7.721], [6.045, 7.523, 8.122], [3.582, 4.353, 7.172], [9.693, 3.332, 9.572], [10.452, 7.162, 5.795], [8.259, 9.497, 1.364], [3.121, 10.948, 5.445], [3.557, 1.997, 4.474], [3.821, 3.368, 9.591], [6.219, 1.513, 1.625], [3.134, 4.843, 4.617], [11.289, 5.918, 2.987], [1.281, 8.289, 2.526], [1.034, 6.518, 0.556], [5.321, 3.658, 3.068], [0.029, 1.768, 0.111], [0.564, 0.002, 9.588], [9.622, 9.805, 6.073], [5.357, 10.293, 0.695], [5.338, 11.099, 3.552], [9.1, 5.083, 4.943], [2.102, 8.833, 10.016], [10.067, 4.466, 7.313], [4.061, 4.597, 0.579], [6.37, 8.498, 2.969], [11.143, 5.602, 9.497], [0.867, 0.961, 3.517], [4.102, 7.637, 2.173], [8.562, 5.814, 9.1], [2.722, 6.725, 6.271]], "Si": [[0.483, 5.305, 10.971], [1.737, 10.677, 6.247], [4.227, 3.107, 8.003], [9.406, 3.825, 5.959], [3.743, 5.487, 6.005], [9.262, 10.459, 4.666], [0.371, 7.101, 1.97], [9.805, 4.84, 8.915], [3.385, 4.772, 10.437], [7.093, 2.33, 0.508], [10.913, 0.291, 10.857], [9.001, 6.742, 5.17], [5.65, 7.452, 1.865]], "Sr": [[2.956, 8.315, 4.324], [6.24, 5.428, 9.421], [6.931, 1.835, 3.927], [10.29, 1.311, 7.956], [2.815, 9.207, 0.833], [3.62, 8.054, 8.355], [0.745, 5.297, 5.102], [2.476, 2.128, 0.192], [8.954, 5.499, 2.033], [8.42, 8.237, 8.486]]}}, "run_times": ["melt and quench on the learned potential PET-MAD-S 1.6 (with VASP's single points, to correct its pressure), 6 runs (97 to 104 atoms): 6,345 to 15,349 s each on 4 vCPUs (AMD EPYC).", "r²SCAN+rVV10 relaxation in VASP, 6 runs (97 to 104 atoms): 353 to 984 s each on 16 vCPUs (AMD EPYC, Intel Xeon).", "r²SCAN response to a field in VASP, 4 runs (99 to 104 atoms): 650 to 1,963 s each on 16 vCPUs (AMD EPYC, Intel Xeon).", "r²SCAN+rVV10 force constants in VASP, 4 runs (99 to 104 atoms): 605 to 729 s each on 16 vCPUs (AMD EPYC, Intel Xeon).", "r²SCAN+rVV10 elastic constants in VASP, 6 runs (97 to 104 atoms): 835 to 1,084 s each on 16 vCPUs (AMD EPYC, Intel Xeon).", "HSE06 levels in VASP, 4 runs (99 to 104 atoms): 130 to 241 s each on 16 vCPUs (AMD EPYC, Intel Xeon).", "r²SCAN optical spectrum in VASP, 4 runs (99 to 104 atoms): 412 to 779 s each on 16 vCPUs (AMD EPYC, Intel Xeon)."]}